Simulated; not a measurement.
{"property": "capture of carriers at a defect's level", "host": "fluorite CeO₂", "formula": "CeO2", "space_group": "Fm-3m", "defect": "a vacancy of O", "symbol": "v_O", "level": "(+2/+1)", "series": ["Capture at the levels of v_O in fluorite CeO₂", "Capture at the (+2/+1) level of v_O in fluorite CeO₂, alone and with a neighbouring defect", "Capture at the (+2/+1) level of defects on a site of O in fluorite CeO₂", "Capture at the (+2/+1) level of a vacancy on an anion's site, in several hosts"], "method": "Every value is calculated by DFT, and not measured, in our plane-wave PAW DFT code. Each is under its method's name: the screened hybrid HSE06; DD-r²SCAN, which is r²SCAN with a share of 1/ε∞ = 0.146 of unscreened exact exchange; the middle-range hybrid HISS; or plain r²SCAN, whose gap is too narrow. The cell has 120 sites, on r²SCAN's lattice, with one mean-value k-point and smooth cutoffs centred on 510 eV (HSE06 and HISS) and 540 eV (DD-r²SCAN and r²SCAN). Each charge's start came from a search of many sites, shapes and spins in r²SCAN and HSE06, on an earlier build. HSE06 relaxed those starts. To find two states that a downhill path joins, one charge's structure is then given the other charge and relaxed. Each method relaxed both states at those spins, and followed each along the line through the minima, with closed shells kept unpolarised. Lower electronic states were searched for at both minima's structures, and not at the other points. The points take a looser SCF tolerance than the default, which moved a test's energy by under 0.2 meV. Where the carrier leaves its orbital on the defect, the difference of the two curves is extended as a straight line. Levels have Kumagai and Oba's correction (Phys. Rev. B 89, 195205), and count from that method's own band edges. The ions beyond the cell are added, as a second vibration that a point charge displaces, to the relaxation energies, Huang–Rhys factors, light, barriers and cross-sections. Cross-sections follow Alkauskas, Yan and Van de Walle (Phys. Rev. B 90, 075202), on each method's anharmonic curves. All take HSE06's electron–phonon coupling with the bands within 26 meV of the edge, uncorrected for the cell's charge, and a point charge's Sommerfeld factor at HSE06's harmonic mean mass. That analysis is by our own code. There is no spin–orbit coupling, dispersion term, vibrational entropy or narrowing of the gap by vibrations.", "lab_check": {"result": "This kind missed most of the marks that were set before it was compared with measurements. Only its levels passed. The figures are HSE06's, mostly for Si, Ge and GaN, and no gate oxide or silicon nitride was checked.", "levels": "Passed in HSE06 and DD-r²SCAN, and missed in the other two. 55 of 57 were found, and missed by 0.13 eV on average (10% of the gap), and by up to 0.67. DD-r²SCAN's missed by 0.13, HISS's by 0.18 and r²SCAN's by 0.28. Differences within a host missed by 0.14 eV, which is 90% of their mean size, though those over 0.2 eV had the right sign in 93% of pairs. The only three in oxides (Ga₂O₃ and ZnO) were all about 0.4 eV too shallow (34 to 71% of their depth). HSE06's gaps of GaN and AlN are 8% too narrow, and the other hybrids' 5 to 16% too wide. Oxides' gaps may be further off.", "relaxation_energies": "Missed. 20 were too large by 0.17 eV on average (53% of the measured mean), as an offset and not a factor, and the other hybrids' were larger still. In GaN about 0.07 eV of that comes from how the measured ones are defined. Changes within a host were good to 28%, and those over 0.1 eV had the right sign in 96% of pairs. Ten phonon energies were 37% too low, largely as they leave out the ions beyond the cell.", "light": "Missed. All 16 energies were too low, by 0.45 eV on average (17%; DD-r²SCAN's missed by 12% and HISS's by 11%) and by up to 1.3 in ZnO, though changes over 0.2 eV within a host all had the right sign. Ten widths in GaN were within 11% on average, but their order was unreliable.", "cross_sections": "Missed badly. 30 of 44 got a value. The 16 that release under three times their relaxation energy were off by a median factor of 10, and by up to 10⁵. The other 14 were off by a median factor of about 6,000, and by up to 10¹⁰ or more, nearly all too low, as were all 7 at attractive centres.", "barriers": "Missed. The cross-sections' own had a value for only 11, which missed by 0.02 eV on average, or as much as their size. Of the 16 classical barriers on the curves, 8 were under 0.1 eV, and the rest were 0.12 to 2.3 eV. So a high barrier or a small cross-section here doesn't show that the real capture is slow."}, "known_error": "A random sample, of 69 levels of 25 defects, was repeated in HSE06 in a cell about twice as large, at one k-point. In gaps over 2 eV the levels moved by 0.3% of the gap on average, the relaxation energies by 1.5% of their mean and the barriers by 5% of theirs. In narrower gaps those were 1.3%, 7% and 27%, the last mostly in a few cases. Cross-sections typically moved under twofold, but at worst by over 10⁵ (in Ge). By the later, fuller set of those repeats, about one in nine distances between the minima, and one in seven Huang–Rhys factors, moved by 10% or more. Searching 26 crossings in all coordinates changed their barriers by about 20% of their mean, and lowered 5 by over 0.1 eV. In a small cell, VASP's HSE06 repeated 172 sums of the two relaxation energies to 0.3% of their mean in the wider gaps, and to 0.5% in the narrower. In one more it ended in another electronic state, and was 55% higher. A barrier that rests on an extended curve is rough. Searching 61 defects again, with three times the random moves, found a lower state at 7 of their 183 stable charges (4%).", "definitions": "Q is the mass-weighted distance along the straight line from the higher charge's minimum (x = 0) to the lower's (x = 1). A charge's relaxation energy is its energy at the other's structure above its own minimum. Its phonon energy is from the cell's curvature along Q about that minimum, and its Huang–Rhys factor counts the phonons in its relaxation. A barrier on the curves is the least classical energy at which the two states meet, with the carrier at its band's edge. Tunnelling or a crossing off the line can make a real activation energy far lower, and a repulsive centre's field adds to it. Marcus's is (released − λ)²/4λ, for the mean relaxation energy λ, where the two are within twofold. A capture is inverted if it releases more than the final charge's relaxation energy. Light's energies are vertical ones, between the level and that band's edge. They're given where they lie in the gap and both charges keep the carrier on the defect, and don't show that it glows. A width is at half height, for a Gaussian. It takes one vibration along the line for all those in the cell, and so is narrower than they would give wherever soft and stiff ones both take part. A cross-section is for direct capture by many phonons alone, into one final structure, and is the coefficient over √(3kT/m), with the density-of-states mass. It leaves out capture through excited or hydrogen-like states, other vibrations, Auger capture and light, so a real one can be far larger. The carrier is taken to be in its band, though many oxides trap holes by themselves. A host's atom between the sites, with an empty site beside it, has sometimes just swung aside by about 1 Å, with its bonds whole. A small v is a vacancy.", "notes_with_values_in_HSE06_unless_they_name_another_method": ["Some of these results are doubtful; see the notes after them."], "band_gap_eV": {"HSE06": 3.63, "DD-r²SCAN": 3.6, "HISS": 4.27, "r²SCAN": 2.23}, "level_above_valence_band_eV": {"HSE06": 2.94, "DD-r²SCAN": 3.0, "HISS": 3.01, "r²SCAN": 2.16}, "distance_between_the_minima_u½Å": {"HSE06": 1.35, "DD-r²SCAN": 1.14, "HISS": 1.47, "r²SCAN": 0.09}, "longest_move_of_an_atom_Å": {"HSE06": 0.12, "DD-r²SCAN": 0.1, "HISS": 0.13, "r²SCAN": 0.01}, "part_of_each_relaxation_energy_from_ions_beyond_the_cell_eV": 0.2, "states": [{"charge": 2, "net_spin_μB": 0, "structure_in_HSE06": "A 4-fold site of O is empty.", "relaxation_energy_eV": {"HSE06": 0.85, "DD-r²SCAN": 0.69, "HISS": 1.0, "r²SCAN": 0.2}, "phonon_energy_meV": {"HSE06": 57, "DD-r²SCAN": 58, "HISS": 58, "r²SCAN": 54}, "Huang_Rhys_factor": {"HSE06": 14.0, "DD-r²SCAN": 11.0, "HISS": 17.0, "r²SCAN": 3.0}}, {"charge": 1, "net_spin_μB": 1, "structure_in_HSE06": "A 4-fold site of O is empty.", "relaxation_is_a_rough_one_from_an_extended_curve_in": "DD-r²SCAN", "relaxation_energy_eV": {"HSE06": 0.67, "DD-r²SCAN": 0.5, "HISS": 0.98, "r²SCAN": 0.2}, "phonon_energy_meV": {"HSE06": 50, "DD-r²SCAN": 46, "HISS": 54, "r²SCAN": 47}, "Huang_Rhys_factor": {"HSE06": 12.0, "DD-r²SCAN": 9.5, "HISS": 18.0, "r²SCAN": 2.9}}], "electron_capture": {"reaction": "v_O(+2) + e⁻ → v_O(+1)", "centre": "attractive", "energy_released_eV": {"HSE06": 0.69, "DD-r²SCAN": 0.6, "HISS": 1.27, "r²SCAN": 0.07}, "barrier_rests_on_an_extended_curve_in": "DD-r²SCAN and HISS", "barrier_on_the_curves_eV": {"HSE06": 0.0, "DD-r²SCAN": 0.01, "HISS": 0.02, "r²SCAN": 0.02}, "Marcus's_barrier_eV": {"HSE06": 0.0, "DD-r²SCAN": 0.0, "HISS": 0.02, "r²SCAN": 0.02}, "emitted_light_eV": {"HISS": 0.29}, "absorbed_light_that_frees_the_carrier_eV": {"HSE06": 1.54, "DD-r²SCAN": 1.29, "HISS": 2.27, "r²SCAN": 0.27}, "doubts_on_the_cross_section": "A value over 1.0e-14 cm² passes what s-wave scattering allows at 300 K, so it only shows that the capture is very fast.", "direct_multiphonon_cross_section_at_300_K_cm²": {"HSE06": 2.1e-13, "DD-r²SCAN": 1.3e-13, "HISS": 1.1e-13, "r²SCAN": 3.8e-15}, "its_range_among_the_hybrids_in_decades": 0.3, "in_HSE06": {"coupling_eV_per_u½Å": 0.03, "coupling_taken_at": "v_O(+1)", "Sommerfeld_factor_at_300_K": 20.0, "coefficient_at_300_K_cm³_per_s": 1.2e-06, "cross_section_cm²": {"150 K": 4.4e-13, "450 K": 1.3e-13}, "its_activation_energy_near_300_K_eV": -0.03}}, "hole_capture": {"reaction": "v_O(+1) + h⁺ → v_O(+2)", "centre": "repulsive", "energy_released_eV": {"HSE06": 2.94, "DD-r²SCAN": 3.0, "HISS": 3.01, "r²SCAN": 2.16}, "barrier_rests_on_an_extended_curve_in": "r²SCAN", "barrier_on_the_curves_eV": {"r²SCAN": "over 2.5"}, "Marcus's_barrier_eV": {"HSE06": 1.57, "DD-r²SCAN": 2.42, "HISS": 1.03, "r²SCAN": "over 2.5"}, "emitted_light_eV": {"HSE06": 2.09, "DD-r²SCAN": 2.31, "HISS": 2.01, "r²SCAN": 1.96}, "its_width_at_0_K_eV": {"HSE06": 0.52, "DD-r²SCAN": 0.5, "HISS": 0.55, "r²SCAN": 0.27}, "absorbed_light_that_frees_the_carrier_eV": {"HSE06": 3.6, "HISS": 3.99}, "doubts_on_the_cross_section": "In HSE06 the capture releases over three times its relaxation energy, where one vibration gives far too little, and other routes usually take over. The coupling along the line is very weak, as it is where symmetry forbids it, so other vibrations, or a band just past the edge, may carry the capture.", "direct_multiphonon_cross_section_at_300_K_cm²": {"HSE06": "under 1e-24", "DD-r²SCAN": "under 1e-24", "HISS": "under 1e-24", "r²SCAN": "under 1e-24"}, "in_HSE06": {"coupling_eV_per_u½Å": 0.003, "coupling_taken_at": "v_O(+1)", "Sommerfeld_factor_at_300_K": 0.048}}, "agreement_between_methods": {"the_level_lies": {"in the gap's upper half": "HSE06, DD-r²SCAN, HISS and r²SCAN"}, "the_lower_barrier_on_the_curves_is": {"the electron's": "HSE06, DD-r²SCAN, HISS and r²SCAN"}, "the_electron's_capture_is": {"inverted": "HSE06, DD-r²SCAN and HISS", "not inverted": "r²SCAN"}, "the_hole's_capture_is": {"inverted": "HSE06, DD-r²SCAN, HISS and r²SCAN"}, "range_of_λ_among_the_hybrids_as_percent_of_its_mean": 51}, "atoms_in_HSE06": {"orbital_that_takes_the_carrier": "By Löwdin's projections at x = 0.5 and one k-point, which can make like atoms differ, it has 83% on Ce5 (mostly f), and 7% on the half of the atoms that is furthest from the defect.", "bonds_and_near_distances_that_change_most_Å_from_+2_to_+1": ["Ce5–O12 2.313 → 2.435", "O10–Ce5 2.291 → 2.406", "Ce5–O7 2.370 → 2.468", "Ce5–O11 2.399 → 2.493", "Ce5–O8 2.349 → 2.443", "O9–Ce5 2.329 → 2.423"], "shortest_distances_between_a_vacancy's_neighbours_Å": ["Ce–Ce 4.12 → 4.13 (3.84 in the perfect crystal)", "Ce–Ce 4.13 → 4.12 (3.84 in the perfect crystal)", "Ce–Ce 4.13 → 4.13 (3.84 in the perfect crystal)", "Ce–Ce 4.13 → 4.13 (3.84 in the perfect crystal)", "Ce–Ce 4.13 → 4.13 (3.84 in the perfect crystal)", "Ce–Ce 4.12 → 4.14 (3.84 in the perfect crystal)"], "columns": "atom | place at x = 0, in Å from the defect's middle | move to x = 1, in Å | moments at x = 0 and 1, in μB | Bader charges likewise", "nearest_atoms": ["O1 | 0.00 0.01 2.46 | 0.02 0.01 0.00 | 0.00 0.00 | -1.28 -1.29", "O2 | -2.46 0.01 0.00 | 0.08 0.03 -0.02 | 0.00 0.00 | -1.28 -1.30", "O3 | 0.00 0.00 -2.46 | 0.01 -0.01 -0.02 | 0.00 0.00 | -1.28 -1.29", "O4 | 2.46 0.00 0.00 | -0.02 0.00 0.00 | 0.00 0.00 | -1.28 -1.29", "O5 | -0.01 -2.48 0.01 | 0.02 0.00 0.00 | 0.00 0.00 | -1.29 -1.29", "O6 | 0.01 2.49 -0.01 | 0.00 0.02 0.00 | 0.00 0.00 | -1.29 -1.29", "Ce1 | -1.46 1.46 1.46 | 0.00 0.00 0.01 | 0.00 0.01 | 2.51 2.50", "Ce2 | -1.46 -1.46 -1.46 | 0.01 -0.01 0.00 | 0.00 0.00 | 2.51 2.50", "Ce3 | 1.46 -1.46 1.46 | 0.00 0.00 0.00 | 0.00 0.00 | 2.51 2.50", "Ce4 | 1.46 1.46 -1.46 | -0.01 -0.01 0.00 | 0.00 0.00 | 2.51 2.50", "O7 | -2.76 0.03 2.76 | 0.06 0.06 0.07 | 0.00 0.00 | -1.26 -1.28", "O8 | -2.78 -2.74 -0.02 | 0.06 -0.07 -0.06 | 0.00 0.00 | -1.26 -1.28", "Ce5 | -4.08 -1.37 1.37 | 0.02 0.01 -0.01 | 0.00 0.95 | 2.54 2.21", "O9 | -2.69 -2.69 2.69 | 0.05 -0.05 0.06 | 0.00 0.00 | -1.25 -1.27", "O10 | -5.31 0.00 0.00 | -0.07 0.07 -0.07 | 0.00 0.00 | -1.26 -1.28", "Ce6 | -4.11 1.35 4.11 | 0.00 0.00 0.00 | 0.00 0.01 | 2.54 2.53", "O11 | -5.51 -2.72 0.00 | -0.05 -0.04 -0.05 | 0.00 0.00 | -1.26 -1.28", "O12 | -5.40 -2.71 2.71 | -0.06 -0.06 0.05 | 0.00 0.00 | -1.25 -1.28"]}, "curves_in_HSE06": {"columns": "x | Q in u½Å | the cell's energy in eV above its own minimum, of v_O(+2) | of v_O(+1). Brackets mark a point that the curve leaves out, as one charge's electrons are changing their state there or before it, and a dash one that wasn't obtained.", "points": ["-1.78 | -2.40 | 2.616 | –", "-1.33 | -1.80 | 1.415 | –", "-0.90 | -1.21 | 0.614 | –", "-0.45 | -0.61 | 0.150 | (0.566)", "0.00 | 0.00 | 0.000 | 0.470", "0.25 | 0.34 | 0.043 | 0.285", "0.50 | 0.68 | 0.170 | 0.133", "0.75 | 1.01 | 0.375 | 0.034", "1.00 | 1.35 | 0.653 | 0.000", "1.51 | 2.03 | 1.422 | 0.144", "2.04 | 2.75 | 2.493 | 0.592", "2.61 | 3.53 | 3.908 | 1.385", "3.24 | 4.37 | 5.718 | 2.580"]}, "host_crystal": {"primitive_cell_Å": ["2.7188 -2.7188 0.0000", "-2.7188 0.0000 -2.7188", "2.7188 2.7188 0.0000"], "supercell_matrix": [[4, 3, 2], [2, 3, -1], [-2, 2, 1]], "nearest_image_Å": 12.8, "means_over_directions_in_r²SCAN": {"optical_permittivity": 6.87, "static_permittivity": 28.2, "mean_longitudinal_optical_phonon_meV": 67}, "masses_of_one_band_and_valley_in_HSE06": {"electron": {"density_of_states": 4.2, "harmonic_mean": 2.9}, "hole": {"density_of_states": 1.3, "harmonic_mean": 1.3}}}, "notes_on_the_results": {"notes_with_values_in_HSE06_unless_they_name_another_method": ["In r²SCAN the carrier's orbital reaches across much of the cell, so its values may depend on the cell's size."]}, "run_times": ["HSE06 relaxation and search for lower electronic states in our DFT code, 3 runs (119 atoms): 29 to 83 s each on one H100.", "HSE06 in our DFT code: both charges' relaxations, the points of both curves, and the searches for lower electronic states (119 atoms): 472 s on one H100.", "HSE06 relaxation of the perfect supercell, and band edges in the primitive cell, in our DFT code (120 atoms): 16 s on one H100.", "HSE06 electron–phonon couplings with the band edges in our DFT code (119 atoms): 240 s on one H100.", "DD-r²SCAN in our DFT code: both charges' relaxations, the points of both curves, and the searches for lower electronic states (119 atoms): 562 s on one H100.", "DD-r²SCAN relaxation of the perfect supercell, and band edges in the primitive cell, in our DFT code (120 atoms): 19 s on one H100.", "HISS in our DFT code: both charges' relaxations, the points of both curves, and the searches for lower electronic states (119 atoms): 402 s on one H100.", "HISS relaxation of the perfect supercell, and band edges in the primitive cell, in our DFT code (120 atoms): 24 s on one H100.", "r²SCAN in our DFT code: both charges' relaxations, the points of both curves, and the searches for lower electronic states (119 atoms): 869 s on 32 vCPUs (AMD EPYC 9755).", "r²SCAN relaxation of the perfect supercell, and band edges in the primitive cell, in our DFT code (120 atoms): 23 s on 32 vCPUs (Intel Xeon)."]}